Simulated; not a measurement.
{"formula": "Ba2HfSe4", "space_group": "P2_1/m", "property": "effective masses", "method": {"name": "r²SCAN+rVV10 without spin–orbit coupling or phonons, as the bare bands' conductivity masses, averaged over each edge's carriers at 300 K", "program": "The DFT code and BoltzTraP2 26.3.1", "known_error": "In our tests against HSE06 with spin–orbit coupling, r²SCAN's mean masses were 8% off for the electrons of 12 semiconductors and 13% off for the holes of nine, which were mostly too light."}, "notes": ["A carrier's mass is the harmonic mean over directions.", "The distance to the next band is the least at one k-point, among the states within 0.1 eV of the edge.", "Coordinates of k are in the reciprocal axes of the conventional cell.", "The remaining notes are on the crystal's structure and ground state.", "The gap in r²SCAN+rVV10 is typically 20 to 30% too narrow, by our tests."], "caution": "The crystal's structure or ground state is in some doubt; see the notes after the results.", "values": {"electron_mass_mₑ": 0.72, "electron_masses_by_direction_mₑ": {"at 5° from the normal to the ab plane": 0.52, "along b": 0.86, "at 5° from a": 0.89}, "electron_density_of_states_mass_mₑ": 0.71, "effective_density_of_conduction_states_at_300_K_per_cm3": 1.5e+19, "conduction_bottom_at": "zone-boundary point k = (0.5, 0, 0)", "distance_to_the_next_conduction_band_eV": 0.55, "hole_mass_mₑ": 1.1, "hole_masses_by_direction_mₑ": {"along b": 0.46, "at 6° from [10−1]": 3.2, "at 7° from [101]": 5.5}, "hole_density_of_states_mass_mₑ": 2.5, "effective_density_of_valence_states_at_300_K_per_cm3": 1e+20, "valence_top_at": "zone-boundary point k = (0.5, 0, 0)", "distance_to_the_next_valence_band_eV": 0.03}, "structure": {"cell": {"a": 7.367, "b": 7.2, "c": 9.176, "beta": 108.83}, "sites": [["Ba", "2e", 0.212, 0.25, 0.0484], ["Ba", "2e", 0.2752, 0.25, 0.5697], ["Hf", "2e", 0.7747, 0.25, 0.2019], ["Se", "2e", 0.5729, 0.25, 0.3737], ["Se", "2e", 0.5978, 0.25, 0.9204], ["Se", "4f", -0.0067, 0.0111, 0.7336]], "relaxed_in": "r²SCAN+rVV10", "starting_structure": "a calculated one from the Alexandria database"}, "ground_state": {"method": "r²SCAN+rVV10", "program": "dft", "energy_above_hull_meV_per_atom": 86, "magnetic_order": "none"}, "notes_on_the_results": {"notes": ["The remaining notes are on the crystal's structure and ground state.", "Another structure of this formula, one built by analogy with a form of Ba₂HfS₄, in space group I4/mmm, lies 46 meV per atom below the crystal."]}, "run_times": {"this_property": ["r²SCAN+rVV10 single point with band energies, 5 runs (14 atoms, 24 k-points): from 23 s (bands at 39 k-points) to 97 s (bands at 320 k-points) on 16 vCPUs (Intel Xeon), summing to 3.7 min.", "r²SCAN+rVV10 single point with band energies, 2 runs (14 atoms, 24 k-points): 20 s (bands at 9 k-points) and 21 s (bands at 1 k-point) on 4 vCPUs (Intel Xeon).", "BoltzTraP2, band interpolation and Boltzmann transport (14 atoms, 6 bands, 495 irreducible k-points): 13 s on 4 vCPUs (AMD EPYC).", "Together these used 63 vCPU-minutes."]}}